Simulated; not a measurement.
{"material": "amorphous SiO₂/largely crystalline HfO₂ with an oxide layer of 50% Be and 50% Ti", "family": "dipole layers between amorphous silica and largely crystalline hafnia", "design": {"dopant": "Ti", "codopant": "Be", "share": 50}, "added_cations_1e14_per_cm2": {"Be": 3.63, "Ti": 3.63}, "method": "Learned potentials made this structure. NEP89 quenched the two films, and PET-MAD relaxed them, and then, with every mass set to 25 u, melted the middle of the stack at 5000 K, held it at 3200 K for 4.5 ps, cooled it to 1400 K in 9 ps and then to 100 K, and relaxed it. r²SCAN at 500 eV (PAW, Γ point, dipole correction) then relaxed it for up to 12 steps, towards 0.12 eV/Å. Atoms tagged 0 stayed where the potentials put them, and those tagged 2 moved as one body. The undoped stacks' and crystalline oxides' values were calculated beforehand in the DFT code, with the same PAW files. A threshold shift is the vacuum step of a blank, which is the same stack with a layer of HfO₂, less this stack's.", "check_against_measurements": "This method missed its check: for six elements, differences between mean shifts were 0.32 V off, where 0.25 was allowed and predicting no change gives 0.44. That supports a large change's direction, and not its size. The other quantities are unchecked. No measured shift was compared for Be. Measured with Ti alone, in other stacks: about +0.25 V for 1 nm of its oxide (Maeng et al., Applied Physics Letters 96, 082905, 2010).", "limits": "There is no silicon channel, gate metal or fixed charge, and the layer was put at the interface by hand. The potentials have no explicit long-range electrostatics. PET-MAD's energies favour large dipoles more than r²SCAN's do, so it probably exaggerates differences between layers. The slab's free faces can set its gap. The melt's height is fixed by an assumed volume for each oxide, which the added thickness mostly repeats.", "note": "This is one small glass. Its step scatters from glass to glass by 0.6 to 1.2 V, depending on the layer, so only the mean of many is a prediction. A state's shares are as the DFT code divides it among the atoms, and another division would give other shares.", "zero_of_the_shifts": "The blank only adds HfO₂ to HfO₂, which should shift nothing, yet its vacuum step lies 0.26 ± 0.05 V from that of the stack with no layer, for an unknown cause. So the zero of these shifts is unsure by about that much, and those from the blank were mostly more negative than the measured ones.", "threshold_shift_of_all_cells_V": {"mean": 0.081, "standard_error": 0.068, "cells": 128, "mean_from_the_stack_with_no_layer": 0.345}, "r2SCAN": {"vacuum_step_hafnia_less_silica_eV": -1.571, "slab_gap_eV": 3.047, "highest_filled_state_shares": {"O": 0.94, "Si": 0.03, "Hf": 0.01, "Ti": 0.01, "Be": 0.01}, "lowest_empty_state_shares": {"O": 0.2, "Si": 0.0, "Hf": 0.03, "Ti": 0.77, "Be": 0.0}, "threshold_shift_V": -0.205, "largest_force_left_eV_per_angstrom": 0.16, "dopants": {"Be": {"effective_coordination_number": 3.19, "oxygen_bond_angstrom": 1.543, "share_of_its_oxygens_on_Si": 0.33, "share_of_its_oxygens_on_Hf": 0.58}, "Ti": {"effective_coordination_number": 4.64, "oxygen_bond_angstrom": 1.896, "share_of_its_oxygens_on_Si": 0.32, "share_of_its_oxygens_on_Hf": 0.74}}, "Si_O_Si_bridges": 42, "oxygens_on_one_Si": 12, "O_O_bonds": 0}, "structure_from_the_learned_potentials": {"cell_angstrom": [10.5, 10.5, 29.0], "elements": "O O Si O Si Si Si O O O O Si O O O O O O O Si O Si O Si O Si Si O O Si O Si O O O O O Si O O Si O Si Si O O Si O O O O Si Si O O O Si O Si O O O O O O O O Si O Si Si O O O O O Hf O O Hf Hf Hf O O Hf O O O O O Hf O O Hf Hf Hf Hf O O O O O Hf O Hf O O O Hf O O O O O O O Hf Hf Hf Hf Hf O Hf Hf O O O O O O Hf O O Hf O O O Hf O O Hf O O O Ti O Be O Be Ti Be O O O O O Ti Ti Be O O O O O", "tags": "10101110010010010110101010010010010000111011101000000100111001110110001011212111111121122221121212111121122121122222111111212111111121111221111111111111111111111111", "positions_angstrom": [[3.578, 1.451, 10.173], [4.858, 1.587, 7.773], [4.984, 6.863, 9.667], [4.294, 5.002, 6.851], [9.854, 6.243, 11.261], [2.627, 1.651, 11.461], [9.395, 2.48, 13.634], [9.667, 4.363, 6.255], [8.791, 8.791, 8.399], [9.248, 6.999, 12.628], [9.619, 6.216, 7.919], [8.195, 3.984, 6.876], [0.562, 5.319, 11.758], [8.882, 0.385, 5.304], [7.023, 5.058, 6.52], [8.716, 5.433, 10.513], [2.601, 3.229, 6.04], [3.405, 1.936, 12.868], [9.061, 2.885, 10.738], [2.325, 1.642, 6.14], [4.991, 6.573, 17.008], [7.65, 1.052, 6.15], [8.275, 3.649, 13.548], [9.894, 7.629, 8.655], [3.266, 8.483, 11.828], [5.708, 5.776, 7.108], [1.197, 8.036, 6.379], [7.431, 6.162, 15.136], [0.794, 8.129, 7.977], [0.125, 5.529, 6.825], [5.544, 8.142, 10.492], [8.999, 10.402, 8.404], [2.305, 1.253, 7.743], [4.655, 5.757, 10.851], [0.942, 1.291, 5.398], [7.701, 0.554, 7.702], [5.988, 5.991, 8.696], [3.509, 1.893, 8.65], [4.984, 10.409, 11.943], [5.638, 8.205, 13.098], [1.269, 4.017, 12.43], [0.524, 9.231, 5.527], [4.856, 8.841, 11.816], [2.203, 9.483, 12.548], [3.161, 7.082, 15.332], [8.339, 3.732, 8.473], [10.206, 8.014, 13.57], [3.242, 3.494, 8.66], [4.696, 9.592, 7.216], [5.389, 7.23, 6.446], [7.774, 2.646, 6.097], [4.857, 0.524, 6.515], [4.173, 8.086, 7.124], [6.613, 4.033, 10.47], [3.883, 7.493, 8.618], [3.593, 0.827, 5.531], [8.157, 4.007, 10.033], [10.015, 9.698, 18.225], [5.829, 4.894, 11.585], [1.544, 5.079, 7.485], [6.196, 0.616, 5.616], [9.306, 1.199, 12.575], [5.452, 3.775, 12.711], [10.224, 7.422, 10.23], [0.556, 6.672, 5.758], [9.321, 0.38, 9.917], [0.231, 7.169, 14.816], [10.387, 0.167, 5.884], [2.803, 8.039, 6.263], [2.924, 4.26, 7.255], [8.67, 1.338, 11.054], [10.269, 0.291, 7.494], [4.977, 2.732, 20.451], [8.465, 0.919, 20.867], [6.037, 4.467, 21.872], [2.84, 4.52, 19.129], [1.762, 6.214, 22.849], [4.963, 6.225, 20.447], [2.325, 9.796, 17.209], [1.416, 6.118, 19.206], [6.9, 6.185, 17.214], [4.021, 3.56, 14.227], [4.969, 9.643, 17.198], [7.54, 2.579, 19.128], [9.447, 0.965, 22.627], [6.819, 5.841, 12.532], [0.519, 0.933, 19.706], [6.035, 0.967, 21.879], [8.233, 2.715, 22.974], [3.092, 7.965, 22.81], [6.925, 6.219, 21.254], [1.745, 6.903, 17.337], [0.312, 3.222, 13.478], [1.762, 9.711, 22.852], [4.036, 7.976, 20.982], [6.925, 2.716, 21.254], [1.459, 2.725, 19.179], [8.231, 6.209, 22.969], [7.737, 0.672, 16.848], [2.722, 10.013, 13.972], [8.944, 9.018, 13.888], [0.591, 7.98, 19.725], [9.449, 4.465, 22.614], [6.995, 9.16, 15.38], [6.884, 2.535, 17.036], [3.088, 0.963, 22.8], [0.01, 2.707, 21.911], [1.809, 0.268, 11.621], [6.925, 9.717, 21.257], [8.418, 4.4, 20.867], [2.485, 6.28, 20.994], [8.23, 9.711, 22.98], [0.01, 6.212, 21.913], [0.009, 9.711, 21.922], [6.034, 7.967, 21.881], [0.722, 4.46, 23.687], [3.968, 4.476, 20.895], [4.036, 0.976, 20.98], [3.486, 8.102, 17.084], [9.014, 4.366, 18.914], [3.581, 1.006, 17.148], [9.838, 6.196, 18.396], [9.447, 7.965, 22.623], [9.15, 8.006, 18.966], [3.09, 4.467, 22.799], [3.169, 8.031, 19.078], [5.197, 1.983, 17.679], [2.51, 9.703, 20.996], [7.5, 9.777, 19.117], [0.791, 4.642, 16.307], [7.304, 7.569, 13.732], [5.005, 9.726, 20.446], [0.722, 0.965, 23.696], [9.094, 0.914, 18.92], [7.369, 6.07, 19.207], [7.769, 4.374, 17.185], [3.738, 1.705, 15.246], [1.761, 2.712, 22.847], [0.721, 7.959, 23.694], [3.238, 4.548, 15.923], [1.521, 9.722, 19.132], [0.417, 4.405, 19.729], [9.172, 1.653, 15.02], [2.504, 2.693, 20.994], [6.787, 4.554, 14.149], [9.93, 2.644, 18.24], [4.186, 5.876, 15.674], [7.115, 1.108, 11.071], [6.225, 0.707, 12.188], [6.796, 9.559, 17.204], [3.351, 0.867, 14.013], [6.155, 3.194, 15.276], [0.828, 8.64, 12.668], [8.418, 7.973, 20.857], [2.121, 2.463, 17.281], [6.827, 0.73, 13.677], [8.078, 0.149, 14.66], [1.516, 6.135, 15.668], [2.045, 3.796, 16.531], [7.797, 7.941, 17.371], [3.023, 0.934, 19.145], [2.495, 4.525, 13.337], [1.688, 2.965, 11.261], [5.072, 5.349, 14.541]]}, "structure_after_r2SCAN": {"cell_angstrom": [10.5, 10.5, 29.0], "elements": "O O Si O Si Si Si O O O O Si O O O O O O O Si O Si O Si O Si Si O O Si O Si O O O O O Si O O Si O Si Si O O Si O O O O Si Si O O O Si O Si O O O O O O O O Si O Si Si O O O O O Hf O O Hf Hf Hf O O Hf O O O O O Hf O O Hf Hf Hf Hf O O O O O Hf O Hf O O O Hf O O O O O O O Hf Hf Hf Hf Hf O Hf Hf O O O O O O Hf O O Hf O O O Hf O O Hf O O O Ti O Be O Be Ti Be O O O O O Ti Ti Be O O O O O", "tags": "10101110010010010110101010010010010000111011101000000100111001110110001011212111111121122221121212111121122121122222111111212111111121111221111111111111111111111111", "positions_angstrom": [[3.489, 1.42, 10.175], [4.858, 1.587, 7.773], [4.961, 6.819, 9.669], [4.294, 5.002, 6.851], [9.693, 6.145, 11.209], [2.49, 1.472, 11.443], [9.274, 2.175, 13.737], [9.667, 4.363, 6.255], [8.791, 8.791, 8.399], [9.038, 6.938, 12.531], [9.619, 6.216, 7.919], [8.195, 3.984, 6.876], [0.313, 5.123, 11.753], [8.882, 0.385, 5.304], [7.023, 5.058, 6.52], [8.48, 5.439, 10.47], [2.601, 3.229, 6.04], [3.245, 1.705, 12.879], [8.887, 2.886, 10.784], [2.325, 1.642, 6.14], [4.284, 6.156, 17.306], [7.65, 1.052, 6.15], [8.025, 3.242, 13.814], [9.894, 7.629, 8.655], [3.2, 8.286, 11.803], [5.708, 5.776, 7.108], [1.197, 8.036, 6.379], [7.235, 5.857, 15.176], [0.794, 8.129, 7.977], [0.125, 5.529, 6.825], [5.537, 8.069, 10.513], [8.999, 10.402, 8.404], [2.305, 1.253, 7.743], [4.598, 5.711, 10.849], [0.942, 1.291, 5.398], [7.701, 0.554, 7.702], [5.988, 5.991, 8.696], [3.509, 1.893, 8.65], [4.943, 10.218, 12.032], [5.535, 7.904, 13.101], [1.044, 3.833, 12.454], [0.524, 9.231, 5.527], [4.794, 8.655, 11.863], [2.086, 9.242, 12.498], [2.76, 6.602, 15.356], [8.339, 3.732, 8.473], [10.065, 7.782, 13.556], [3.242, 3.494, 8.66], [4.696, 9.592, 7.216], [5.389, 7.23, 6.446], [7.774, 2.646, 6.097], [4.857, 0.524, 6.515], [4.173, 8.086, 7.124], [6.453, 3.906, 10.515], [3.883, 7.493, 8.618], [3.593, 0.827, 5.531], [7.994, 3.972, 10.02], [9.285, 9.213, 18.168], [5.657, 4.759, 11.64], [1.544, 5.079, 7.485], [6.196, 0.616, 5.616], [9.326, 1.108, 12.5], [5.126, 3.74, 12.807], [10.195, 7.319, 10.221], [0.556, 6.672, 5.758], [9.299, 0.41, 9.899], [-0.01, 6.71, 14.65], [10.387, 0.167, 5.884], [2.803, 8.039, 6.263], [2.924, 4.26, 7.255], [8.602, 1.305, 11.057], [10.269, 0.291, 7.494], [4.225, 2.252, 20.4], [7.709, 0.45, 20.818], [5.276, 3.987, 21.815], [2.111, 4.034, 19.043], [1.001, 5.734, 22.792], [4.212, 5.744, 20.406], [1.65, 9.347, 17.143], [0.707, 5.635, 19.086], [6.183, 5.695, 17.068], [3.733, 3.229, 14.337], [4.362, 9.207, 17.025], [6.83, 2.142, 19.085], [8.686, 0.485, 22.57], [6.68, 5.537, 12.695], [-0.194, 0.451, 19.656], [5.274, 0.487, 21.822], [7.472, 2.235, 22.917], [2.331, 7.485, 22.754], [6.164, 5.739, 21.197], [1.142, 6.474, 17.248], [0.079, 3.113, 13.56], [1.001, 9.231, 22.796], [3.28, 7.495, 20.939], [6.165, 2.236, 21.198], [0.714, 2.264, 19.115], [7.47, 5.729, 22.912], [7.23, 0.316, 16.824], [2.556, 9.739, 13.948], [8.878, 8.747, 14.125], [-0.127, 7.488, 19.663], [8.688, 3.985, 22.557], [6.717, 8.778, 15.385], [6.203, 2.079, 16.988], [2.327, 0.483, 22.743], [-0.75, 2.227, 21.854], [1.752, 0.036, 11.554], [6.165, 9.237, 21.2], [7.668, 3.928, 20.827], [1.727, 5.788, 20.924], [7.47, 9.231, 22.923], [-0.751, 5.732, 21.856], [-0.752, 9.231, 21.865], [5.274, 7.487, 21.824], [-0.039, 3.98, 23.63], [3.214, 3.998, 20.849], [3.283, 0.494, 20.933], [2.876, 7.683, 17.073], [8.276, 3.925, 18.877], [2.896, 0.548, 17.103], [9.142, 5.732, 18.29], [8.686, 7.485, 22.566], [8.447, 7.503, 18.913], [2.329, 3.987, 22.742], [2.436, 7.625, 19.047], [4.535, 1.498, 17.638], [1.757, 9.238, 20.949], [6.757, 9.395, 19.04], [0.277, 4.204, 16.362], [7.188, 7.316, 13.837], [4.26, 9.244, 20.395], [-0.039, 0.485, 23.639], [8.393, 0.459, 18.884], [6.671, 5.526, 19.125], [7.092, 3.897, 17.085], [3.189, 1.449, 15.277], [1.0, 2.232, 22.79], [-0.04, 7.479, 23.637], [2.711, 4.124, 15.951], [0.813, 9.236, 19.06], [-0.32, 3.956, 19.683], [9.181, 1.201, 15.041], [1.748, 2.219, 20.937], [6.551, 4.213, 14.238], [9.222, 2.188, 18.207], [3.692, 5.441, 15.942], [7.056, 0.996, 11.118], [6.23, 0.46, 12.224], [6.188, 9.146, 17.154], [3.063, 0.63, 14.003], [5.707, 2.601, 15.092], [0.703, 8.41, 12.668], [7.655, 7.504, 20.783], [1.456, 1.984, 17.243], [6.914, 0.349, 13.668], [7.935, -0.195, 14.892], [1.103, 5.605, 15.613], [1.509, 3.334, 16.549], [6.988, 7.474, 17.419], [2.324, 0.444, 19.082], [2.294, 4.317, 13.344], [1.473, 2.741, 11.318], [4.958, 4.909, 15.199]]}, "run_times": ["melt and quench of 2 cells with the learned potential PET-MAD, 64 runs (164 atoms): 2,217 to 6,527 s each on 4 vCPUs (AMD EPYC, Intel Xeon).", "r²SCAN relaxation, 128 runs (164 atoms): 104 to 839 s each on 16 vCPUs (AMD EPYC, Intel Xeon).", "HSE06 single point, 4 runs (164 atoms): 380 to 562 s each on 16 vCPUs (AMD EPYC)."]}